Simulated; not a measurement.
{"formula": "Ca2AcNbN4", "space_group": "Pmn2_1", "property": "relaxed structure and formation energy", "method": {"name": "r²SCAN", "program": "dft", "known_error": "On compounds other than oxides and halides in our tests, it missed measured formation enthalpies by 0.06 eV per atom and volumes by 1.6% on average."}, "notes": ["A learned potential took the relaxation's first steps, and DFT finished it. No distortion of lower symmetry was looked for, except any that an order of spins or orbitals brings, so the crystal may be unstable against one.", "The values with spin–orbit coupling rest on a further run, with no atom moved. All the others leave it out.", "The hull is built from a list of measured and predicted phases of these elements, in the same method. Most of those were relaxed by a learned potential and then loosely by DFT, which in a few left the potential's cell as it was.", "In our tests the cohesive energies of 22 transition metals missed by 0.4 eV per atom on average, and a compound carries its elements' errors in proportion.", "A label such as N1 counts that element's sites, in the structure's order.", "The formation energy is relative to fcc Ca, fcc Ac, bcc Nb and N₂ molecules.", "Our list of phases has no other structure of this formula, so none was compared.", "Actinium has no stable isotope, so this crystal is radioactive.", "The gap in r²SCAN is typically 20 to 30% too narrow, by our tests."], "values": {"formation_energy_eV_per_atom": -1.389, "energy_above_hull_meV_per_atom": 0, "cohesive_energy_eV_per_atom": 5.55, "band_gap_eV": 2.44, "gap_is_direct": false, "least_direct_gap_eV": 2.5, "density_g_per_cm3": 5.17, "volume_Å3_per_atom": 18.32, "magnetic_order": "none", "formation_energy_with_spin_orbit_eV_per_atom": -1.389, "band_gap_with_spin_orbit_eV": 2.39, "least_direct_gap_with_spin_orbit_eV": 2.44, "dimensions_of_bonding": 3, "is_polar": true, "nearest_neighbours_Å": {"Nb–N": 1.92, "Ca–N": 2.3, "Ac–N": 2.43}, "neighbours": {"Ca": "5 N (4 at 2.30 to 2.48 and 1 at 3.25 Å) [distorted CaN₅ trigonal bipyramid]", "Ac": "5 N at 2.43 to 2.97 Å, 2 Nb at 3.48 and 3.71 Å and 4 Ca (2 at 3.61 and 2 at 3.65 Å) [distorted AcN₅ trigonal bipyramid]", "Nb": "4 N (1 at 1.92, 2 at 1.97 and 1 at 1.99 Å), 6 Ca (2 at 3.47, 2 at 3.67 and 2 at 3.74 Å) and 2 Ac at 3.48 and 3.71 Å [NbN₄ tetrahedron, angles 101 to 116°]", "N1": "1 Nb at 1.99 Å, 2 Ca at 2.48 Å and 2 Ac at 2.67 and 2.97 Å", "N2": "1 Nb at 1.92 Å, 2 Ca at 2.30 Å and 1 Ac at 2.43 Å", "N3": "1 Nb at 1.97 Å, 3 Ca (1 at 2.37, 1 at 2.40 and 1 at 3.25 Å) and 1 Ac at 2.54 Å"}, "shortest_distances_of_other_pairs_Å": {"Ca–Ca": 3.57}, "lowest_mixture_of_other_formulas": [{"formula": "Ca2NbN3", "space_group": "Cmc2_1", "share_of_atoms": 0.75, "formation_energy_eV_per_atom": -1.413, "structure_is_from": "our own calculations"}, {"formula": "AcN", "space_group": "P6_3mc", "share_of_atoms": 0.25, "formation_energy_eV_per_atom": -1.291, "structure_is_from": "the Materials Project"}], "energy_above_that_mixture_meV_per_atom": -6}, "structure": {"cell": {"a": 7.766, "b": 6.732, "c": 5.607}, "sites": [["Ca", "4b", 0.247, 0.1638, 0], ["Ac", "2a", 0, 0.3532, 0.4949], ["Nb", "2a", 0, 0.6872, 0.0223], ["N", "2a", 0, 0.3951, 0.9676], ["N", "2a", 0, 0.6978, 0.3653], ["N", "4b", 0.2145, 0.8199, 0.9238]], "relaxed_in": "r²SCAN", "before_relaxation": {"source": "a calculated one from the Alexandria database", "space_group": "Pmn2_1", "cell": {"a": 7.783, "b": 6.763, "c": 5.667}, "sites": [["Ca", "4b", 0.2472, 0.164, 0], ["Ac", "2a", 0, 0.3536, 0.4947], ["Nb", "2a", 0, 0.6859, 0.0201], ["N", "2a", 0, 0.393, 0.9619], ["N", "2a", 0, 0.6959, 0.3638], ["N", "4b", 0.2163, 0.8198, 0.9212]]}}, "notes_on_the_results": {"notes": ["Through its 5 N, Ca shares edges with 2 Ca, 2 Ac and 1 Nb, and corners with 4 Ca (Ca–N–Ca 101 to 167°), 2 Ac and 3 Nb. Through its 5 N, Ac shares edges with 4 Ca and 1 Nb, and corners with 4 Ca, 2 Ac (Ac–N–Ac 168°) and 3 Nb. Through its 4 N, Nb shares edges with 2 Ca and 1 Ac, and corners with 6 Ca and 3 Ac.", "No moments survive from a start with parallel spins.", "The band gap is indirect, from the zone-boundary point k = (0, 0.5, 0) to Γ. The least direct gap lies at the zone-boundary point k = (0, 0.5, 0). Here k is in the reciprocal axes of the conventional cell."]}, "run_times": {"relaxation_and_ground_state": ["The learned potential PET-MAD, first guess at the structure, which DFT may not use (16 atoms): 22 s on 4 vCPUs (AMD EPYC).", "r²SCAN single point, 3 runs (16 atoms): from 20 s (24 k-points) to 88 s (36 k-points, spin-polarised) on 4 vCPUs (Intel Xeon), summing to 2.8 min.", "r²SCAN relaxation (16 atoms, 36 k-points, 9 steps): 3.2 min on 4 vCPUs (Intel Xeon).", "r²SCAN single point with band energies (16 atoms, 36 k-points, bands at 73 k-points): 15 s on 16 vCPUs (AMD EPYC).", "r²SCAN single point with band energies, 2 runs (16 atoms, 36 k-points): 31 s (bands at 8 k-points) and 42 s (bands at 17 k-points) on 4 vCPUs (Intel Xeon).", "r²SCAN+SOC single point with band energies (16 atoms, 24 k-points, bands at 12 k-points): 41 s on 16 vCPUs (AMD EPYC).", "Together these used 45 vCPU-minutes."]}}